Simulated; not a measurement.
{"property": "hyperfine couplings of a paramagnetic defect, as ESR and ENDOR would see them", "host": "zinc-blende InP", "formula": "InP", "defect": "Au on a site of In", "symbol": "Au_In", "charge": 1, "spin_S": "3/2", "method": "Every coupling is calculated by DFT, and not measured, in the plane-wave PAW program VASP 6.6.1 (a patched build), with the tensors as in Szász, Hornos, Marsman and Gali (Phys. Rev. B 88, 075202). Each is under its method's name: the screened hybrid HSE06; DD-PBE0, an unscreened hybrid with a share of 1/ε∞ = 0.103 of exact exchange (with ε∞ from r²SCAN in our DFT code); the meta-GGA r²SCAN; or the GGA PBEsol. With less exact exchange a trapped carrier tends to spread further. The cell has 216 sites, on r²SCAN's lattice from our DFT code, with one mean-value k-point, a cutoff of 400 eV and the PAW files Au, In and P_GW. The starting structure and the spin came from an earlier search over sites, shapes and spins, in r²SCAN and HSE06 in our DFT code. HSE06 relaxed it at that spin, aiming at forces under 0.05 eV/Å. Each method was then made self-consistent at that one structure and spin, from HSE06's orbitals. To show the one k-point's error, which is probably smaller in the hybrids, PBEsol was also run on a 2×2×2 Monkhorst–Pack mesh. The contact term includes VASP's perturbative term for the core's polarisation at Au, which VASP finds with a GGA's potential in every method. It leaves out the frozen core's polarisation at In and P. No quadrupole coupling is given for Au and In, as the field gradient there depends too much on the PAW file or on spin–orbit coupling. No zero-field splitting is given, since this method can't give one for spins on heavier atoms or on separate anions. The calculation is scalar-relativistic, with no spin–orbit coupling, and so has no g shift and no orbital term. It has no vibrations either. Nuclear spins, moments and abundances are from EasySpin's table, after Stone (IAEA INDC(NDS)-0658 and 0650).", "lab_check": "For transition-metal guests' own nuclei, the method missed its check against 28 measured couplings: HSE06's median error in a coupling's size was 39%, with 8 within 30%. DD-PBE0's was 39%, r²SCAN's 51% and PBEsol's 48%. Even the 16 d³ and d⁵ ions of V to Fe, which have little orbital moment, were all too small in size in HSE06, by 30 to 57%. The 5 d⁷ and d⁸ ions of Co, Ni and Cu, whose orbital term is left out, were all too large, by 15 to 216%. For nuclei other than transition-metal guests' own, the method passed its check against 73 measured couplings of 45 centres: HSE06's median error in a coupling's size was 7%, with 65 within 30%. DD-PBE0's was 7%, r²SCAN's 10% and PBEsol's 19%. HSE06's median error in 16 measured quadrupole couplings' sizes was 8%, and 58 of 71 centres had the point group of their source's model. Signs weren't checked, and many of the measured values were read from abstracts or from others' tables. Another 8 measured centres have no finished calculation.", "known_error": "In tests in HSE06 on a few centres, the largest coupling of the atom with the most spin changed by up to 7% in a cell twice as large (5 centres, in SiC, AlN, Si₃N₄ and HfO₂), by up to 3% with a higher cutoff and finer grids (9 centres), and by under 1% when relaxed further (10). In the first two of those tests, weaker couplings changed by up to 11% and 6%. All of those were at the Γ point. For five more centres in smaller cells of InGaZnO₄, In₂O₃ and ZnO, three of them at a mean-value point, the higher cutoff and finer grids changed none by over 4%. In narrower gaps the spin reaches further, and the errors are larger: for Se⁺ in Si, in PBEsol, 512 sites on a mesh changed the nearest Si's coupling by about 20%, and a weaker one by over a factor of two. Each PAW file was tested on a few small radicals or free ions, against all-electron X2C in PySCF in the same functional, with the coupling's operator by our own code. Each isotope below has VASP's error in a for the worst test with s-like spin, and for the worst with pure p or d spin, whose a comes from polarisation alone, where there was such a test. Those errors are percentages of the all-electron HSE06 value, and a positive one lies on the side away from zero. With p or d spin, much of r²SCAN's and PBEsol's difference from HSE06 in a is this error in the core's treatment, so b and the atoms' spins compare the functionals more fairly. The field gradients weren't tested in that way. Quadrupole couplings of B, Zn, Ga, Ge and In may be somewhat off. Searching 47 defects again, with three times the random moves, found a state that was over 0.1 eV lower at 5 of their 154 stable charges (3%), all in oxides.", "definitions": "Couplings are for H = S·A·I, with the state's whole spin S, and include the sign of the isotope's magnetic moment. The isotropic part a is the contact term. The axial part b is half of the dipolar principal value of largest size, so an axial tensor has a + 2b along its axis and a − b across it. At g = 2, 28.0 MHz splits a line by 1 mT. Vzz is the electric field gradient's principal value of largest size, and η is |Vxx − Vyy|/|Vzz|. In the methods other than HSE06, b and Vzz are from the principal values whose axes lie nearest to HSE06's. An atom's spin is the net spin, in electrons, of all the space that is nearer to it than to any other atom, so a vacancy's is shared among its neighbours. The parts by angular momentum are those within its PAW sphere, which misses much of a diffuse orbital and can take in some of a neighbour's. Places are in Å from the defect's middle. They and the axes are in the Cartesian frame of the primitive cell below. A small v is a vacancy.", "notes": ["Another state, with S = 1/2, was relaxed too, and in HSE06 lies 0.04 eV above this one, which is too close to tell which is the ground state.", "In PBEsol the spin has clearly less symmetry than the point group given, so the values there are means over unlike nuclei or directions.", "In PBEsol and PBEsol on the mesh a level is partly filled, or a filled one lies above an empty one, so there the state isn't a gapped ground state at this spin.", "Spin lies in the d shell of Au. Except in high-spin d⁵ and octahedral d³, the missing orbital term can change its couplings by up to a factor of three, or even their sign."], "structure_in_HSE06": {"in_words": "One Au lies on a 4-fold site of In, with 4 P at 2.45 to 2.46 Å.", "atoms_as_element_x_y_z_spin": ["Au 0.00 0.00 0.00 0.47", "P -1.44 -1.40 1.41 0.36", "P 1.41 -1.40 -1.44 0.36", "P 1.41 1.44 1.41 0.36", "P -1.42 1.42 -1.42 0.36"]}, "spin_on_all_atoms_by_element": {"HSE06": {"Au": 0.47, "In": 0.21, "P": 2.33}, "DD-PBE0": {"Au": 0.44, "In": 0.25, "P": 2.31}, "r²SCAN": {"Au": 0.44, "In": 0.21, "P": 2.35}, "PBEsol": {"Au": 0.39, "In": 0.32, "P": 2.3}, "PBEsol on the mesh": {"Au": 0.39, "In": 0.32, "P": 2.29}}, "isotopes": {"¹⁹⁷Au": {"I": "3/2", "γ/2π_MHz/T": 0.741, "Q_barn": 0.547, "natural_abundance_percent": 100.0, "tests_on_radicals": {"with pure d spin": {"all_electron_a_in_HSE06_MHz": -179, "VASP's_error_percent": {"HSE06": -9, "PBEsol": 14}}, "with s-like spin": {"all_electron_a_in_HSE06_MHz": 2786, "VASP's_error_percent": {"HSE06": 5, "r²SCAN": 8, "PBEsol": 12}}, "VASP's_error_in_b_in_HSE06_percent": 25}}, "³¹P": {"I": "1/2", "γ/2π_MHz/T": 17.251, "natural_abundance_percent": 100.0, "tests_on_radicals": {"with s-like spin": {"all_electron_a_in_HSE06_MHz": 1159, "VASP's_error_percent": {"HSE06": 2, "r²SCAN": -4, "PBEsol": 3}}, "with pure p spin": {"all_electron_a_in_HSE06_MHz": 131, "VASP's_error_percent": {"HSE06": 14, "r²SCAN": -21, "PBEsol": 31}}, "VASP's_error_in_b_in_HSE06_percent": -1}}, "¹¹⁵In": {"I": "9/2", "γ/2π_MHz/T": 9.386, "Q_barn": 0.77, "natural_abundance_percent": 95.71, "tests_on_radicals": {"with s-like spin": {"all_electron_a_in_HSE06_MHz": 3007, "VASP's_error_percent": {"HSE06": -1, "r²SCAN": 1, "PBEsol": 4}}, "with pure p spin": {"all_electron_a_in_HSE06_MHz": -489, "VASP's_error_percent": {"HSE06": 8, "r²SCAN": 53, "PBEsol": 2}}, "VASP's_error_in_b_in_HSE06_percent": 2}}}, "about_the_shells": "No symmetry was imposed on the runs. The approximate point group has those of the crystal's operations that keep the nearby atoms within 0.07 Å (0.2 Å in a flexible network, if its bonds match), and the main spins and their couplings within 15%, in HSE06 or on a mesh if one was run. Spins and tensors are averaged over it, since the supercell and its k-point often have less symmetry than the defect. Where they split like nuclei by more than that, the group found is too low. A shell is the nuclei of one element that lie about as far from the defect's middle and whose principal values match within about 5% of the largest, by symmetry or by chance. Its values are their mean, and its place, neighbours and axis are those of one of them. Only the defect's own atoms, those with the most spin and the most strongly coupled are given, and none that lies nearly as close to the defect's image in the next cell. The values are for one frozen structure, whose spin can be gathered on fewer atoms than ESR finds. A real centre that hops or tunnels between like distortions shows their average, and one on another of the host's sites may differ.", "approximate_point_group": "Td", "shells": [{"nucleus": "¹⁹⁷Au", "count": 1, "role": "the defect's own and the one with the most spin in HSE06", "place_Å": "0.00 0.00 0.00", "neighbours": "4 P at 2.45 to 2.46 Å", "spin_on_each_atom": {"HSE06": 0.467, "DD-PBE0": 0.436, "r²SCAN": 0.436, "PBEsol": 0.386, "PBEsol on the mesh": 0.386}, "spin_in_its_sphere_in_HSE06": {"s": -0.019, "p": 0.111, "d": 0.299}, "isotropic_a_MHz": {"HSE06": -62.8, "DD-PBE0": -43.5, "r²SCAN": -46.4, "PBEsol": -23.3, "PBEsol on the mesh": -23.5}, "core's_part_of_a_in_HSE06_MHz": -16.9, "axial_b_MHz": {"HSE06": 0.0, "DD-PBE0": 0.0, "r²SCAN": 0.0, "PBEsol": 0.0, "PBEsol on the mesh": 0.0}, "principal_values_in_HSE06_MHz": [-62.8, -62.8, -62.8]}, {"nucleus": "³¹P", "count": 4, "place_Å": "-1.44 -1.40 1.41", "from_the_nearest_atom_with_the_most_spin_Å": 2.45, "neighbours": "1 Au at 2.45 Å and 3 In at 2.58 Å", "spin_on_each_atom": {"HSE06": 0.356, "DD-PBE0": 0.317, "r²SCAN": 0.315, "PBEsol": 0.267, "PBEsol on the mesh": 0.268}, "spin_in_its_sphere_in_HSE06": {"s": 0.011, "p": 0.192, "d": 0.003}, "isotropic_a_MHz": {"HSE06": 54.1, "DD-PBE0": 46.5, "r²SCAN": 68.3, "PBEsol": 48.9, "PBEsol on the mesh": 48.8}, "axial_b_MHz": {"HSE06": 29.7, "DD-PBE0": 24.4, "r²SCAN": 23.4, "PBEsol": 18.4, "PBEsol on the mesh": 18.5}, "principal_values_in_HSE06_MHz": [114, 24.4, 24.4], "axis_of_b_in_HSE06": "-0.58 -0.58 0.58"}, {"nucleus": "¹¹⁵In", "count": 12, "place_Å": "2.93 -2.92 0.00", "from_the_nearest_atom_with_the_most_spin_Å": 4.14, "neighbours": "4 P at 2.55 to 2.59 Å", "spin_on_each_atom": {"HSE06": 0.013, "DD-PBE0": 0.014, "r²SCAN": 0.012, "PBEsol": 0.015, "PBEsol on the mesh": 0.015}, "spin_in_its_sphere_in_HSE06": {"s": -0.002, "p": 0.01, "d": 0.01}, "isotropic_a_MHz": {"HSE06": -20.1, "DD-PBE0": -13.5, "r²SCAN": -12.9, "PBEsol": -2.94, "PBEsol on the mesh": -3.23}, "axial_b_MHz": {"HSE06": 3.08, "DD-PBE0": 2.95, "r²SCAN": 2.7, "PBEsol": 2.68, "PBEsol on the mesh": 2.71}, "principal_values_in_HSE06_MHz": [-23.5, -22.9, -13.9], "axis_of_b_in_HSE06": "-0.58 0.58 -0.57"}, {"nucleus": "³¹P", "count": 12, "place_Å": "4.41 -1.47 -4.43", "from_the_nearest_atom_with_the_most_spin_Å": 6.42, "neighbours": "4 In at 2.56 to 2.57 Å", "spin_on_each_atom": {"HSE06": 0.038, "DD-PBE0": 0.038, "r²SCAN": 0.038, "PBEsol": 0.037, "PBEsol on the mesh": 0.037}, "spin_in_its_sphere_in_HSE06": {"s": 0.001, "p": 0.022}, "isotropic_a_MHz": {"HSE06": 6.93, "DD-PBE0": 6.35, "r²SCAN": 9.73, "PBEsol": 7.67, "PBEsol on the mesh": 7.61}, "axial_b_MHz": {"HSE06": 4.75, "DD-PBE0": 4.55, "r²SCAN": 4.46, "PBEsol": 4.12, "PBEsol on the mesh": 4.16}, "principal_values_in_HSE06_MHz": [16.4, 2.19, 2.17], "axis_of_b_in_HSE06": "-0.66 0.35 0.66"}, {"nucleus": "¹¹⁵In", "count": 12, "place_Å": "2.94 -5.90 -2.96", "from_the_nearest_atom_with_the_most_spin_Å": 7.22, "neighbours": "4 P at 2.56 Å", "spin_on_each_atom": {"HSE06": -0.001, "DD-PBE0": -0.001, "r²SCAN": -0.001, "PBEsol": 0.0, "PBEsol on the mesh": 0.0}, "spin_in_its_sphere_in_HSE06": {"s": -0.001, "p": -0.002, "d": 0.001}, "isotropic_a_MHz": {"HSE06": -5.83, "DD-PBE0": -5.38, "r²SCAN": -6.0, "PBEsol": -4.73, "PBEsol on the mesh": -4.76}, "axial_b_MHz": {"HSE06": -0.12, "DD-PBE0": -0.12, "r²SCAN": -0.16, "PBEsol": -0.12, "PBEsol on the mesh": -0.12}, "principal_values_in_HSE06_MHz": [-6.06, -5.77, -5.65], "axis_of_b_in_HSE06": "0.71 0.00 0.71"}, {"nucleus": "³¹P", "count": 12, "place_Å": "7.37 -1.46 -7.39", "from_the_nearest_atom_with_the_most_spin_Å": 10.54, "neighbours": "4 In at 2.56 Å", "spin_on_each_atom": {"HSE06": 0.01, "DD-PBE0": 0.011, "r²SCAN": 0.012, "PBEsol": 0.013, "PBEsol on the mesh": 0.013}, "spin_in_its_sphere_in_HSE06": {"p": 0.006}, "isotropic_a_MHz": {"HSE06": 2.05, "DD-PBE0": 2.13, "r²SCAN": 3.27, "PBEsol": 2.9, "PBEsol on the mesh": 2.79}, "axial_b_MHz": {"HSE06": 0.9, "DD-PBE0": 0.93, "r²SCAN": 0.94, "PBEsol": 0.92, "PBEsol on the mesh": 0.92}, "principal_values_in_HSE06_MHz": [3.85, 1.34, 0.95], "axis_of_b_in_HSE06": "-0.69 0.19 0.69"}, {"nucleus": "¹¹⁵In", "count": 12, "place_Å": "5.89 -5.89 -0.01", "from_the_nearest_atom_with_the_most_spin_Å": 8.33, "neighbours": "4 P at 2.56 to 2.57 Å", "spin_on_each_atom": {"HSE06": 0.003, "DD-PBE0": 0.003, "r²SCAN": 0.003, "PBEsol": 0.004, "PBEsol on the mesh": 0.004}, "spin_in_its_sphere_in_HSE06": {"p": 0.003, "d": 0.002}, "isotropic_a_MHz": {"HSE06": -2.03, "DD-PBE0": -1.33, "r²SCAN": -1.43, "PBEsol": 0.32, "PBEsol on the mesh": 0.24}, "axial_b_MHz": {"HSE06": 0.69, "DD-PBE0": 0.68, "r²SCAN": 0.65, "PBEsol": 0.64, "PBEsol on the mesh": 0.65}, "principal_values_in_HSE06_MHz": [-2.74, -2.71, -0.64], "axis_of_b_in_HSE06": "0.58 -0.58 0.58"}, {"nucleus": "¹¹⁵In", "count": 12, "place_Å": "5.90 2.97 -2.97", "from_the_nearest_atom_with_the_most_spin_Å": 7.24, "neighbours": "4 P at 2.56 Å", "spin_on_each_atom": {"HSE06": 0.001, "DD-PBE0": 0.002, "r²SCAN": 0.002, "PBEsol": 0.003, "PBEsol on the mesh": 0.003}, "spin_in_its_sphere_in_HSE06": {"p": 0.002}, "isotropic_a_MHz": {"HSE06": -1.82, "DD-PBE0": -1.64, "r²SCAN": -1.71, "PBEsol": -0.58, "PBEsol on the mesh": -0.61}, "axial_b_MHz": {"HSE06": 0.5, "DD-PBE0": 0.58, "r²SCAN": 0.56, "PBEsol": 0.63, "PBEsol on the mesh": 0.64}, "principal_values_in_HSE06_MHz": [-2.32, -2.32, -0.82], "axis_of_b_in_HSE06": "-0.58 -0.58 0.58"}], "agreement_between_methods": {"about": "Each is against HSE06. The overlap is 1 − Σ|s − s′|/Σ(|s| + |s′|) over all atoms, and is 1 where their spins are the same. The counts and the mean are over the shells above that have a principal value of 5 MHz or more in HSE06, and the mean is of the changes' sizes, in the principal value whose axis lies nearest to that of HSE06's largest.", "DD-PBE0": {"overlap_of_the_atoms'_spins": 0.94, "shells_with_the_same_sign_of_a": "5 of 5", "same_strongest_shell": true, "mean_change_in_the_largest_principal_value_percent": 18}, "r²SCAN": {"overlap_of_the_atoms'_spins": 0.93, "shells_with_the_same_sign_of_a": "5 of 5", "same_strongest_shell": true, "mean_change_in_the_largest_principal_value_percent": 16}, "PBEsol": {"overlap_of_the_atoms'_spins": 0.85, "shells_with_the_same_sign_of_a": "5 of 5", "same_strongest_shell": true, "mean_change_in_the_largest_principal_value_percent": 37}}, "host_crystal": {"space_group": "F-43m", "primitive_cell_Å": ["2.9534 -2.9534 0.0000", "-2.9534 0.0000 -2.9533", "2.9534 2.9534 0.0000"], "supercell_matrix": [[-3, -6, -3], [-3, 0, 3], [-3, 0, -3]], "nearest_image_Å": 17.7}, "run_times": ["a rough start in PBEsol or PBEsol+U, an HSE06 relaxation, and the couplings in HSE06 and then in the three other methods, and in PBEsol on a mesh, in VASP (216 atoms): 26,028 s on 32 vCPUs (Intel Xeon).", "a rough start in PBEsol or PBEsol+U and an HSE06 relaxation of the other state, in VASP (216 atoms): 21,155 s on 32 vCPUs (AMD EPYC)."]}